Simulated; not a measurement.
{"formula": "LiAgSe", "space_group": "Pmn2_1", "property": "effective masses", "method": {"name": "r²SCAN without spin–orbit coupling or phonons, as the bare bands' conductivity masses, averaged over each edge's carriers at 300 K", "program": "The DFT code and BoltzTraP2 26.3.1", "known_error": "In our tests against HSE06 with spin–orbit coupling, r²SCAN's mean masses were 8% off for the electrons of 12 semiconductors and 13% off for the holes of nine, which were mostly too light."}, "notes": ["A carrier's mass is the harmonic mean over directions.", "The distance to the next band is the least at one k-point, among the states within 0.1 eV of the edge.", "The remaining notes are on the crystal's structure and ground state.", "r²SCAN puts Cu's and Ag's filled d levels too high, so such a compound's gap is typically 0.6 to 1.1 eV too narrow, and can close."], "values": {"electron_mass_mₑ": 0.23, "electron_masses_by_direction_mₑ": {"along a": 0.15, "along b": 0.27, "along c": 0.36}, "electron_density_of_states_mass_mₑ": 0.24, "effective_density_of_conduction_states_at_300_K_per_cm3": 2.9e+18, "conduction_bottom_at": "Γ", "distance_to_the_next_conduction_band_eV": 1.18, "hole_mass_mₑ": 0.36, "hole_masses_by_direction_mₑ": {"along a": 0.16, "along b": 0.6, "along c": 2.2}, "hole_density_of_states_mass_mₑ": 0.56, "effective_density_of_valence_states_at_300_K_per_cm3": 1e+19, "valence_top_at": "Γ", "distance_to_the_next_valence_band_eV": 0.95}, "structure": {"cell": {"a": 4.246, "b": 6.325, "c": 4.491}, "sites": [["Li", "2a", 0, 0.0234, 0], ["Ag", "2a", 0, 0.5473, 0.1559], ["Se", "2a", 0, 0.2141, 0.4989]], "relaxed_in": "r²SCAN", "starting_structure": "a calculated one from the Open Quantum Materials Database"}, "ground_state": {"method": "r²SCAN", "program": "dft", "energy_above_hull_meV_per_atom": 21, "magnetic_order": "none"}, "notes_on_the_results": {"notes": ["The remaining notes are on the crystal's structure and ground state.", "The crystal's relaxation began in space group P2_1 with 6 atoms in the primitive cell, and ended within 0.03 Å of the higher symmetry of space group Pmn2_1."]}, "run_times": {"this_property": ["r²SCAN single point with band energies, 3 runs (6 atoms, 72 k-points): from 14 s (bands at 124 k-points) to 25 s (bands at 252 k-points) on 4 vCPUs (Intel Xeon), summing to 54 s.", "r²SCAN single point with band energies, 2 runs (6 atoms, 72 k-points, bands at 320 k-points): 5 to 7 s each on 16 vCPUs.", "BoltzTraP2, band interpolation and Boltzmann transport (6 atoms, 2 bands, 482 irreducible k-points): 5 s on 4 vCPUs (AMD EPYC).", "Together these used 7.1 vCPU-minutes."]}}